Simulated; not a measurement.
{"formula": "Zn8TeSe7", "space_group": "F-43m", "property": "point defect", "of": {"defect": "interstitial Te"}, "method": {"name": "HSE06 supercell at one k-point, with the atoms relaxed from where r²SCAN left them after a search in PBEsol, and corrected for its size, with r²SCAN's changes of energy in a larger supercell of 128 atoms", "program": "VASP 6.6.1, with our DFT code for the band gap and the permittivities, and pydefect 0.10.1 for the correction", "known_error": "This sort of defect wasn't checked systematically, but donors' levels deeper than 0.1 eV were 0.3 eV from measured ones on average, and anion vacancies' 0.5 eV; those tests had no larger supercell and no relaxation in the hybrid."}, "notes": ["Each charge's spin was chosen in PBEsol, at a k-point that splits degenerate levels, so a higher one may be the true one. Only its likeliest places were calculated, so a lower one may have been missed. Only the nearest neighbours are listed, so longer bonds may be left out.", "The remaining notes are on the crystal's structure and ground state.", "The gap in r²SCAN is typically 20 to 30% too narrow, by our tests.", "With spin–orbit coupling a gap in r²SCAN is usually too narrow, so it needn't be nearer the real one than the gap without."], "caution": "Some of these results are doubtful; see the notes after them.", "values": {"host_band_gap_eV": 2.07, "stable_charges": [2, 1, 0], "transition_levels": [{"charges": "+2/+1", "above_valence_band_eV": 0.39, "below_conduction_band_eV": 1.69}, {"charges": "+1/0", "above_valence_band_eV": 0.54, "below_conduction_band_eV": 1.53}], "capture_of_a_carrier": {"charge_before": 1, "captures": "electron", "zero_phonon_line_eV": 1.53, "relaxation_energy_eV": 0.26, "mean_phonon_energy_meV": 23, "huang_rhys_factor": 11.3, "classical_barrier_to_nonradiative_capture_eV": 1.57, "emission_peak_if_radiative_eV": 1.27, "emission_width_at_300_K_eV": 0.28}}, "structure": {"cell": {"a": 11.449}, "sites": [["Zn", "16e", 0.1299, 0.1299, 0.1299], ["Zn", "16e", 0.6247, 0.6247, 0.6247], ["Te", "4a", 0, 0, 0], ["Se", "4b", 0.5, 0.5, 0.5], ["Se", "24g", 0.5005, 0.25, 0.25]], "relaxed_in": "r²SCAN", "starting_structure": "an ordered model of a disordered alloy, made by putting other elements into a structure from the Materials Project or the Crystallography Open Database and relaxing it with the learned potential PET-OMat"}, "ground_state": {"method": "r²SCAN", "program": "our DFT code", "energy_above_hull_meV_per_atom": 13, "magnetic_order": "none"}, "notes_on_the_results": {"notes": ["Charges from +2 to −2 were calculated, in a supercell of 64 atoms whose images lie 11.4 Å apart. There, at one mean-value k-point, away from Γ, VASP relaxed 46 defect structures with PBEsol, and then, with r²SCAN, the best at each charge that the defect held. A relaxation stops, often at its first step in the second functional, once it is predicted to gain under 4 meV more in the first or 8 meV in the second, and that gain is counted. One that runs out of steps may have up to 50 meV left. The size correction (after Kumagai and Oba) uses a static permittivity of 9.7.", "VASP then relaxed the perfect cell and five of the defect's structures in HSE06, on the same lattice. The perfect cell's atoms moved by up to 0.02 Å, which gained 0.01 eV, and the defect's structures were given the same moves beforehand. The valence-band top is the perfect cell's highest level, moved by r²SCAN's step from its k-point to the true top. The gap of 2.07 eV is HSE06's by our DFT code on r²SCAN's structure, less the 0.05 eV by which relaxing narrowed it at the cell's k-point. These values leave out spin–orbit coupling, which narrows the ground state's gap by 0.16 eV.", "With r²SCAN, VASP also relaxed the states that are stable or nearly so in a larger supercell, of 128 atoms whose images lie 16.2 Å apart, and corrected them likewise. That changed their energies by +0.02 eV at +2, +0.02 eV at +1 and +0.09 eV at 0. HSE06 wasn't run in that cell, and its energies at those charges are given the same changes.", "As the Fermi level rises through the gap, the defect's charge goes from +2 to +1, then 0. (+2/+1) lies 0.39 eV above the valence-band top and 1.69 eV below the conduction-band bottom. (+1/0) lies 0.54 eV above the valence-band top and 1.53 eV below the conduction-band bottom. No negative state was found to be stable in the gap (though the crossing (0/−2) lies only 0.43 eV inside the conduction band).", "Counting from the valence-band top, the study from r²SCAN's energies, in HSE06's gap of 2.12 eV on r²SCAN's structure, has (+2/+1) at 0.22 eV; (+1/0) at 0.58 eV.", "At a charge of 0, it has 1 Zn at 2.46 Å and 2 Se at 2.68 to 2.72 Å, and one Zn atom has moved 0.9 Å away from it. At a charge of +1, with one unpaired electron and 58% of the atoms' spin on one Te, it has 1 Zn at 2.51 Å and 2 Se at 2.62 to 2.69 Å, and one Zn atom has moved 0.9 Å away from it. At a charge of +2, it has 1 Se at 2.52 Å, 1 Zn at 2.56 Å and 1 Te at 2.76 Å, and one Zn atom has moved 1.5 Å away from it.", "The defect's own relaxation in HSE06 gained 0.08 eV at +2, 0.05 eV at +1, 0.05 eV at 0, 0.08 eV at −1 and 0.09 eV at −2.", "At a charge of +1 the defect can capture an electron from the conduction-band bottom, which frees 1.53 eV. The atoms then move, by 3.2 amu^½ Å in mass-weighted distance, and give 0.26 eV to phonons, so the emission peaks at 1.27 eV. Of that relaxation, 0.08 eV is the correction for the cell's size, mostly for the ions' polarisation beyond it. The motion and its forces are only those within the cell. By the forces that set off that motion, the phonons' mean energy is 23 meV, and so the Huang–Rhys factor is 11. That makes the band 0.18 eV wide at half its height in the cold, and 0.28 eV at 300 K. The two states' parabolas cross 1.6 eV up, which is the classical barrier to capture without light. Any error in HSE06's gap passes into these energies. Stiff modes rule the phonons' mean energy, so the Huang–Rhys factor is a lower bound. In our one test, HSE06 put the emission of C in GaN 0.6 eV too low.", "The charge +1 is stable by only 0.08 eV, which is within this method's error, so it may not be stable at all."]}, "run_times": {"this_property": ["Our DFT code, r²SCAN single point (16 atoms, 3×3×3 k-mesh): 9 s on 4 vCPUs (Intel Xeon 6975P-C).", "Our DFT code, HSE06 single point with band energies (16 atoms, 3×3×3 k-mesh, bands at 1 k-point): 46 s on 16 vCPUs (AMD EPYC).", "Our DFT code, r²SCAN single point with band energies (16 atoms, 4×4×4 k-mesh, bands at 4 k-points): 11 s on 4 vCPUs (AMD EPYC).", "Our DFT code, r²SCAN DFPT Γ-point phonons, permittivity and Born charges with their ground state (16 atoms, 4×4×4 k-mesh, 4×4×4 k-mesh for the density and further k-points of its own for the field's response): 81 s on 16 vCPUs (AMD EPYC).", "pydefect, finite-size charge corrections, 42 runs: 1 to 3 s each on 4 vCPUs, summing to 86 s.", "Its runs, timed or not, include those on the perfect crystal, and the semilocal search for the defect's structures."]}}